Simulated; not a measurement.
{"material": "amorphous Ti₀.₈Sc₀.₂O₁.₉ on GaN", "family": "amorphous insulators on GaN and silicon carbide", "design": {"channel": "GaN", "host": "Ti", "guest": "Sc", "share": 0.2, "nitrogen": 0}, "what": "one cell of amorphous Ti₀.₈Sc₀.₂O₁.₉", "formula": "Sc8Ti32O76", "method": "Quenched from the melt with the learned potential PET-MAD, which also gave the vibrations, and relaxed with its cell in r²SCAN (our DFT code). The gap with vibrations is from one snapshot, so its difference from the gap at rest is noisy. A gap is at Γ. It passes over one filled level for every 20 anions, and up to as many empty ones that are spread over fewer than ten atoms. The number of empty levels that are passed over is 1 in r²SCAN, 1 in HSE06, and in dielectric-dependent PBE0 1 at rest and 2 in the snapshot. So those four gaps may not all end on the same level. With 1 empty level passed over in each, and the same filled ones, the gaps would be 3.36, 4.55, 4.96 and 4.81 eV. Our DFT code is version 0.2.0, and VASP is version 6.6.1, in our patched build r10. PET-MAD gives forces in two ways, as the gradient of its energy and by a quicker direct prediction, which needn't agree with it. This cell was quenched with the gradient, and the glasses in the method's own check against measurements with the direct forces. The optical permittivity is from r²SCAN in VASP.", "check_against_measurements": {"summary": "Barriers for holes were compared with 18 photoemission values from three groups, mostly of simple oxides on GaN. A change of insulator within one group's values was 0.63 eV off, against 1.03 eV for predicting no change, but among the metal oxides alone it was hardly better than predicting no change. Barriers for electrons failed the same check (1.6 eV off, no better than no change), and oxynitrides, the interface's own dipole and the other properties are unchecked.", "properties": {"barrier for holes": {"bar": "missed, with an error in a change of 0.63 eV, where 0.5 was allowed and predicting no change gives 1.03", "least_change_taken_as_resolved": "0.65 eV"}}, "failed": {"barrier for electrons": "an error in a change of 1.63 eV, against a bar of 0.50 and 1.60 for predicting no change"}}, "known_limit": "Against 12 measured cases on GaN and SiC, ten of this method's conduction edges were within about 0.8 eV, as often high as low. MgO's was about 3 eV too low, and that of an oxide of Al and Ti 1.5 eV too high. So a change in the barrier for electrons between insulators was no better than predicting none.", "caveats": ["By our own rule, a cell is partly crystallised if its cations' strongest Bragg peak is over half a perfect crystal's. Glassy ones have 0.15 to 0.4 of it, and some lie between.", "The hybrid's gaps of these glasses can miss those of real films by about 2 eV either way. Silica's is 9.9 eV against a measured 8.9 (Afanas'ev and Stesmans, 2000), and MgO's barriers on GaN are 2.3 eV for holes and 0.1 for electrons, against a measured 1.2 and 2.8 (Supardan and colleagues, 2019)."], "quench_ps": 13.8, "partly_crystallised": false, "density_g_cm3": 3.475, "optical_permittivity_zz": 4.706, "gap_ev": {"r2scan": 3.361, "hse06": 4.549, "dielectric_dependent_pbe0": 4.956, "dielectric_dependent_pbe0_with_vibrations": 4.822}, "cations": {"Sc": {"anions_around": 5.875, "median_bond_angstrom": 2.146}, "Ti": {"anions_around": 5.188, "median_bond_angstrom": 1.908}}, "largest_force_left_ev_angstrom": 0.055, "structure_from_learned_potential": {"lattice_angstrom": [[11.419, 0.0, 0.0], [0.0, 11.419, 0.0], [0.0, 0.0, 11.419]], "sites_fractional": [["O", 0.3073, 0.0868, 0.5771], ["Ti", 0.2199, 0.4957, 0.9724], ["O", 0.2987, 0.8052, 0.8654], ["Ti", 0.4625, 0.379, 0.0357], ["Ti", 0.0436, 0.8827, 0.3702], ["O", 0.6639, 0.2537, 0.8104], ["O", 0.9199, 0.038, 0.7502], ["Ti", 0.6961, 0.0281, 0.0976], ["Sc", 0.7949, 0.5642, 0.4211], ["O", 0.2587, 0.4149, 0.3096], ["O", 0.6336, 0.3581, 0.0586], ["O", 0.039, 0.9442, 0.9834], ["O", 0.644, 0.643, 0.0241], ["O", 0.2519, 0.1548, 0.2669], ["Ti", 0.2246, 0.6813, 0.2193], ["O", 0.5811, 0.0373, 0.2196], ["O", 0.8154, 0.2614, 0.6494], ["Ti", 0.8928, 0.4585, 0.166], ["O", 0.826, 0.9806, 0.9982], ["O", 0.7496, 0.4951, 0.5879], ["O", 0.1625, 0.6082, 0.8447], ["Ti", 0.8961, 0.8447, 0.9163], ["O", 0.3735, 0.6649, 0.2785], ["Ti", 0.8101, 0.1556, 0.7811], ["O", 0.9212, 0.2322, 0.4094], ["O", 0.2379, 0.6238, 0.0735], ["Ti", 0.2572, 0.9839, 0.2479], ["Sc", 0.5319, 0.8567, 0.2421], ["O", 0.4448, 0.1275, 0.7377], ["Ti", 0.0899, 0.6404, 0.5527], ["O", 0.1507, 0.9987, 0.3926], ["Sc", 0.7911, 0.6255, 0.7325], ["Ti", 0.7421, 0.3587, 0.9363], ["O", 0.0766, 0.1606, 0.61], ["O", 0.0255, 0.3859, 0.2164], ["Ti", 0.4842, 0.6887, 0.6344], ["O", 0.1569, 0.9339, 0.6965], ["O", 0.1301, 0.3207, 0.4598], ["O", 0.6858, 0.8646, 0.1352], ["O", 0.8733, 0.7507, 0.043], ["Ti", 0.3196, 0.2929, 0.2279], ["O", 0.6845, 0.046, 0.7893], ["Ti", 0.8089, 0.1977, 0.3158], ["O", 0.3092, 0.3292, 0.6402], ["Ti", 0.5027, 0.5889, 0.3531], ["O", 0.7989, 0.7308, 0.4568], ["Ti", 0.1556, 0.0574, 0.9801], ["Ti", 0.499, 0.634, 0.0907], ["O", 0.4691, 0.3102, 0.8911], ["O", 0.4536, 0.842, 0.6696], ["O", 0.1705, 0.8348, 0.2445], ["O", 0.4193, 0.5531, 0.7079], ["Ti", 0.6892, 0.3722, 0.6728], ["Ti", 0.953, 0.0076, 0.1184], ["O", 0.4458, 0.7922, 0.0785], ["O", 0.5024, 0.4919, 0.1861], ["O", 0.9762, 0.6069, 0.661], ["O", 0.603, 0.116, 0.0067], ["O", 0.4337, 0.5283, 0.9775], ["Ti", 0.4321, 0.1943, 0.5807], ["O", 0.6218, 0.6908, 0.7055], ["O", 0.1872, 0.5268, 0.4973], ["O", 0.3611, 0.2543, 0.4359], ["O", 0.7114, 0.4629, 0.8074], ["O", 0.8509, 0.2385, 0.9095], ["O", 0.7898, 0.353, 0.2322], ["O", 0.2972, 0.36, 0.0772], ["O", 0.955, 0.4779, 0.4416], ["O", 0.5037, 0.9464, 0.8796], ["Ti", 0.0278, 0.0083, 0.6397], ["Ti", 0.6201, 0.3689, 0.2404], ["Ti", 0.7441, 0.7101, 0.1285], ["O", 0.5438, 0.1089, 0.5172], ["O", 0.0151, 0.7951, 0.8186], ["O", 0.8947, 0.5814, 0.862], ["O", 0.5968, 0.6884, 0.2371], ["O", 0.0757, 0.449, 0.9629], ["O", 0.8286, 0.5949, 0.2284], ["Sc", 0.3373, 0.9766, 0.7159], ["Ti", 0.0898, 0.4498, 0.3466], ["Ti", 0.7752, 0.887, 0.4736], ["Ti", 0.6086, 0.0601, 0.3793], ["O", 0.0532, 0.7417, 0.4391], ["O", 0.7768, 0.7979, 0.8228], ["O", 0.9508, 0.9389, 0.5074], ["O", 0.1181, 0.1769, 0.8885], ["O", 0.532, 0.3385, 0.6445], ["O", 0.7674, 0.0568, 0.4001], ["O", 0.0331, 0.3828, 0.7174], ["O", 0.0778, 0.0987, 0.1276], ["O", 0.8442, 0.4455, 0.0209], ["O", 0.1095, 0.5932, 0.2765], ["O", 0.2668, 0.4005, 0.8391], ["Ti", 0.0243, 0.5216, 0.8141], ["Sc", 0.6284, 0.8726, 0.7544], ["Sc", 0.2016, 0.1572, 0.4532], ["Ti", 0.299, 0.4066, 0.4811], ["O", 0.6217, 0.8978, 0.3941], ["O", 0.2005, 0.7165, 0.6365], ["O", 0.6473, 0.2354, 0.3389], ["O", 0.287, 0.9837, 0.0866], ["O", 0.5231, 0.6828, 0.4787], ["O", 0.4743, 0.2806, 0.1934], ["O", 0.72, 0.9057, 0.6099], ["Ti", 0.4075, 0.4055, 0.7555], ["Sc", 0.9711, 0.3208, 0.5525], ["O", 0.3878, 0.9416, 0.3083], ["O", 0.2871, 0.0238, 0.8813], ["Sc", 0.1622, 0.2754, 0.7575], ["Ti", 0.165, 0.7645, 0.7844], ["Ti", 0.5597, 0.131, 0.8523], ["Ti", 0.3764, 0.9011, 0.9656], ["O", 0.9432, 0.9133, 0.2496], ["O", 0.6429, 0.4847, 0.355], ["O", 0.4289, 0.4812, 0.4503], ["O", 0.8229, 0.1113, 0.1723]]}, "structure_after_r2scan": {"lattice_angstrom": [[11.503, 0.239, -0.013], [0.239, 11.395, 0.175], [-0.013, 0.175, 11.334]], "sites_fractional": [["O", 0.3081, 0.092, 0.5788], ["Ti", 0.2227, 0.5003, 0.9693], ["O", 0.3023, 0.8058, 0.8637], ["Ti", 0.4656, 0.3828, 0.0385], ["Ti", 0.0456, 0.8869, 0.3686], ["O", 0.666, 0.2536, 0.8133], ["O", 0.9198, 0.0287, 0.7541], ["Ti", 0.693, 0.0284, 0.1005], ["Sc", 0.791, 0.563, 0.4205], ["O", 0.255, 0.4172, 0.3059], ["O", 0.6369, 0.3554, 0.0614], ["O", 0.0354, 0.9508, 0.9817], ["O", 0.6423, 0.6461, 0.0214], ["O", 0.2541, 0.1556, 0.2651], ["Ti", 0.2191, 0.6814, 0.2156], ["O", 0.5805, 0.0402, 0.2262], ["O", 0.8172, 0.2573, 0.653], ["Ti", 0.8897, 0.454, 0.166], ["O", 0.8213, 0.9817, 0.9988], ["O", 0.7539, 0.4915, 0.5876], ["O", 0.1665, 0.6067, 0.8382], ["Ti", 0.8948, 0.8476, 0.9132], ["O", 0.3683, 0.6578, 0.2731], ["Ti", 0.8083, 0.1486, 0.7862], ["O", 0.9236, 0.2248, 0.4141], ["O", 0.2317, 0.6295, 0.0687], ["Ti", 0.2557, 0.9839, 0.2485], ["Sc", 0.5349, 0.859, 0.2475], ["O", 0.4391, 0.1344, 0.7402], ["Ti", 0.0926, 0.6474, 0.5547], ["O", 0.1498, 0.0023, 0.3916], ["Sc", 0.7956, 0.6238, 0.7233], ["Ti", 0.7447, 0.3546, 0.9377], ["O", 0.0759, 0.1597, 0.6115], ["O", 0.0254, 0.3851, 0.2156], ["Ti", 0.4882, 0.6907, 0.6336], ["O", 0.16, 0.934, 0.6978], ["O", 0.1294, 0.3221, 0.4605], ["O", 0.6816, 0.8655, 0.134], ["O", 0.8708, 0.75, 0.0412], ["Ti", 0.324, 0.2926, 0.2322], ["O", 0.6806, 0.0461, 0.79], ["Ti", 0.8124, 0.1934, 0.3197], ["O", 0.3123, 0.3329, 0.6357], ["Ti", 0.4995, 0.5863, 0.3532], ["O", 0.8024, 0.7228, 0.4758], ["Ti", 0.1498, 0.0609, 0.9818], ["Ti", 0.4995, 0.6378, 0.0898], ["O", 0.4744, 0.3146, 0.8916], ["O", 0.4558, 0.8444, 0.6649], ["O", 0.1702, 0.8379, 0.2451], ["O", 0.4239, 0.5558, 0.708], ["Ti", 0.6898, 0.3701, 0.674], ["Ti", 0.9485, 0.0112, 0.1162], ["O", 0.4446, 0.7965, 0.0814], ["O", 0.506, 0.4927, 0.1854], ["O", 0.9773, 0.6101, 0.6575], ["O", 0.5918, 0.1108, 0.007], ["O", 0.4329, 0.5333, 0.9786], ["Ti", 0.4326, 0.1965, 0.5784], ["O", 0.6255, 0.6918, 0.7044], ["O", 0.1802, 0.5282, 0.4937], ["O", 0.3603, 0.2551, 0.4308], ["O", 0.7138, 0.4603, 0.8064], ["O", 0.8494, 0.2261, 0.9159], ["O", 0.7908, 0.3503, 0.2364], ["O", 0.3041, 0.3638, 0.0777], ["O", 0.948, 0.4714, 0.4352], ["O", 0.4954, 0.947, 0.8723], ["Ti", 0.0278, 0.0088, 0.6407], ["Ti", 0.6219, 0.368, 0.2434], ["Ti", 0.7421, 0.7094, 0.1245], ["O", 0.544, 0.1037, 0.5207], ["O", 0.0195, 0.794, 0.824], ["O", 0.8959, 0.5766, 0.8575], ["O", 0.5937, 0.6877, 0.2362], ["O", 0.0819, 0.4516, 0.9646], ["O", 0.8233, 0.5925, 0.2269], ["Sc", 0.3399, 0.9779, 0.7177], ["Ti", 0.0856, 0.4519, 0.3442], ["Ti", 0.7823, 0.8822, 0.4798], ["Ti", 0.6152, 0.0588, 0.384], ["O", 0.0506, 0.7411, 0.4316], ["O", 0.7807, 0.7983, 0.8193], ["O", 0.9556, 0.9363, 0.5113], ["O", 0.1127, 0.1858, 0.8917], ["O", 0.5346, 0.3365, 0.6425], ["O", 0.7733, 0.0513, 0.4037], ["O", 0.0377, 0.3832, 0.7154], ["O", 0.0724, 0.0978, 0.1302], ["O", 0.8477, 0.4373, 0.0186], ["O", 0.1035, 0.5955, 0.2705], ["O", 0.2686, 0.3981, 0.8359], ["Ti", 0.0286, 0.5197, 0.8124], ["Sc", 0.6276, 0.8724, 0.754], ["Sc", 0.2006, 0.1575, 0.4514], ["Ti", 0.2952, 0.4087, 0.4772], ["O", 0.6313, 0.8943, 0.3957], ["O", 0.202, 0.7207, 0.6339], ["O", 0.6517, 0.2327, 0.3447], ["O", 0.283, 0.9864, 0.0858], ["O", 0.5217, 0.6812, 0.4761], ["O", 0.479, 0.2828, 0.1986], ["O", 0.722, 0.9098, 0.6121], ["Ti", 0.4086, 0.406, 0.7534], ["Sc", 0.9694, 0.32, 0.5533], ["O", 0.3855, 0.9347, 0.3103], ["O", 0.2794, 0.0266, 0.8789], ["Sc", 0.1688, 0.2729, 0.7556], ["Ti", 0.1686, 0.7683, 0.7838], ["Ti", 0.5573, 0.1371, 0.851], ["Ti", 0.3729, 0.9036, 0.9639], ["O", 0.9406, 0.9148, 0.2501], ["O", 0.641, 0.481, 0.358], ["O", 0.4238, 0.4815, 0.4503], ["O", 0.8172, 0.1123, 0.1719]]}, "run_times": ["r²SCAN and HSE06 on the channel's crystal in our DFT code (4 atoms): 11 s on 16 vCPUs (Intel Xeon).", "melt and quench of the insulator on the channel with PET-MAD, 10 runs (293 atoms): 1,349 to 1,757 s each on 16 vCPUs (AMD EPYC, Intel Xeon).", "r²SCAN relaxation of the stack in our DFT code, 10 runs (383 atoms): 433 to 1,318 s each on 16 vCPUs (Intel Xeon).", "melt, quench and vibrations of the glass with PET-MAD, on its energy's gradient, 6 runs (116 atoms): 4,211 to 4,891 s each on 4 vCPUs (AMD EPYC).", "r²SCAN relaxation of the glass in our DFT code, 6 runs (116 atoms): 177 to 601 s each on 16 vCPUs (AMD EPYC, Intel Xeon).", "levels of the glass in our DFT code, once with HSE06 and twice with dielectric-dependent PBE0, 6 runs (116 atoms): 321 to 1,067 s each on 16 vCPUs (AMD EPYC, Intel Xeon)."]}